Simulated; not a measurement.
{"formula": "La3Ga5HfO14", "space_group": "P321", "property": "lattice thermal conductivity", "of": {"temperature_K": 600}, "method": {"name": "the phonons' Boltzmann equation with three-phonon, four-phonon and isotope scattering, and wave-like tunnelling between branches, on forces from r²SCAN", "program": "The DFT code, phono3py 4.13 and FourPhonon 1.3, with our own scripts for the force constants", "known_error": "In our tests near 300 K, some in PBEsol, crystals that were too anharmonic for this method or had imaginary modes came out at 0.3 to 4 times the measured value."}, "notes": ["The crystal is taken as perfectly ordered, and any mixing of its elements on one kind of site, as in a solid solution, would usually lower the conductivity, and greatly if their masses differ widely.", "An element's sites are numbered in the order in which the structure lists them.", "Wavevectors q are in the reciprocal axes of the conventional cell.", "The values leave out spin–orbit coupling.", "The remaining notes are on the crystal's structure and ground state.", "The gap in r²SCAN is typically 20 to 30% too narrow, by our tests."], "caution": "Some of these results are doubtful; see the notes after them.", "values": {"conductivity_W_per_m_K": null}, "structure": {"cell": {"a": 8.297, "c": 5.16}, "sites": [["La", "3e", 0.4264, 0, 0], ["Ga", "2d", "1/3", "2/3", 0.469], ["Ga", "3f", 0.7536, 0, 0.5], ["Hf", "1a", 0, 0, 0], ["O", "2d", "1/3", "2/3", 0.8185], ["O", "6g", 0.0829, 0.2281, 0.7568], ["O", "6g", 0.1469, 0.6879, 0.3034]], "relaxed_in": "r²SCAN", "starting_structure": "a calculated one from the Materials Project"}, "ground_state": {"method": "r²SCAN", "program": "dft", "energy_above_hull_meV_per_atom": 2, "magnetic_order": "none"}, "notes_on_the_results": {"notes": ["The conductivity isn't settled, since at 600 K the calculated widths of its phonons are on average 8.4% of their frequencies, and we trust this perturbation theory only up to 8%. The fitted force constants give no imaginary phonon.", "The solution itself came to 1.07 W/(m K), as a mean over directions. That and the figures below may be far off, and count as no values. In our tests, crystals that were too anharmonic mostly came out at 0.4 to 0.9 times their measured conductivities, but CuI at 4 times. The force constants were fitted to the forces in 62 randomly displaced supercells, with Born charges found by perturbation theory with r²SCAN.", "By direction, the solution came to 1.02 W/(m K) in the plane of a and b, and 1.16 along c.", "The heat capacity is 2.88 MJ/(m³ K). In displacements as large as classical thermal motion's, the cubic forces are 23% of the harmonic ones. The strongest bonds set that figure, which says little of a loosely held atom. Over all the modes, most of which carry little heat, the phonons' widths are on average 8.4% of their frequencies. Four-phonon collisions make 29% of the scattering of those that carry the heat.", "Half of the heat is carried by phonons below 63 cm⁻¹, and nine tenths below 423, in a spectrum that reaches 754. Half is carried by free paths of over 1.2 nm, in modes that hold 1.6% of the heat capacity. Half is carried by phonons that are faster than 1.8 km/s, and half by those that live longer than 0.78 ps. These medians follow whichever modes still carry the heat, so more scattering can raise them.", "By frequency, in steps of 100 cm⁻¹ from zero, the shares of the heat are 63, 15, 9, 3, 3 and 3%, with 4% above 600. By branch, counted from the lowest at each wavevector, the first 6 carry 22, 21, 3, 10, 2 and 2%, and the other 63 together 40%.", "These are the 8 modes with the largest shares of the heat on this mesh of 225 wavevectors, each with its number of equivalent wavevectors, its frequency, speed and lifetime, and their joint share: branch 1 at q = (1/5, 0, 0), ×6, 23 cm⁻¹, 2.4 km/s, 5.0 ps, 5.8%; branch 2 at q = (1/5, 0, 0), ×6, 25 cm⁻¹, 2.6 km/s, 3.2 ps, 4.5%; branch 4 at q = (1/5, 0, 0), ×6, 49 cm⁻¹, 4.3 km/s, 1.0 ps, 3.9%; branch 1 at q = (0, 0, 1/9), ×2, 20 cm⁻¹, 2.8 km/s, 8.0 ps, 3.4%; branch 2 at q = (0, 1/5, 1/9), ×6, 34 cm⁻¹, 2.7 km/s, 2.8 ps, 3.3%; branch 1 at q = (0, 1/5, 1/9), ×6, 28 cm⁻¹, 2.3 km/s, 3.2 ps, 2.9%; branch 2 at q = (0, 0, 1/9), ×2, 21 cm⁻¹, 2.6 km/s, 7.5 ps, 2.8%; branch 4 at q = (1/5, 0, 1/9), ×6, 61 cm⁻¹, 3.7 km/s, 1.1 ps, 2.4%. The modes nearest Γ also stand for the longer waves that the mesh misses, so their shares, and those of the lowest frequencies, depend on the mesh. The four-phonon rates are sampled at random, so the lifetime and share of a mode that is scattered mostly that way can be far off.", "It would be 21% higher without four-phonon scattering, the same with one isotope of each element, and the same by relaxation times, which treat every collision as resisting the flow. Tunnelling between modes gives 67% of it, or 0.72 W/(m K), which is left out of the shares of the heat above. Our own correction for the longest sound waves, which phono3py's mesh samples poorly, gives 4% of the conductivity. In grains of 100 nm, whose walls scatter every phonon, it is 1.05 W/(m K), or 98% as much. That includes 0.72 W/(m K) of tunnelling, which was calculated again with the walls' scattering added to the modes' widths. Of the heat in those grains, tunnelling aside, half is carried below 64 cm⁻¹ and nine tenths below 429, and the lowest three branches carry 44%. With tunnelling, the conductivity within such a grain is 1.01 W/(m K) along a, 1.01 along b and 1.13 along c. Tunnelling isn't calculated again for the mean values without four-phonon scattering and with one isotope of each element, but is held at 0.72 W/(m K).", "By the fitted force constants, the lowest optical mode at Γ is 35 cm⁻¹, with 63% of its kinetic energy on O (58% on O3) and 27% on La; and the lowest mode of the waves that double the cell, at M, is 49 cm⁻¹, moving the atoms mostly perpendicular to c, with 35% of its kinetic energy on La, 25% on Hf, 23% on Ga (15% on Ga2) and 17% on O. Under 40 cm⁻¹ the fit can be off by tens of cm⁻¹, and can hide a weak instability. A mode can be low because its atoms are heavy, so these shares needn't show which atom is held most loosely.", "At 600 K its phonons are strongly damped. Heat then also shifts their frequencies, which is left out, and can change the value by a third or more.", "A separate calculation of its harmonic spectrum, by frozen waves, found no imaginary mode at its own wavevectors."]}, "run_times": {"this_property": ["Drawing of randomly displaced supercells: 2 s on 4 vCPUs (AMD EPYC).", "r²SCAN single point, 56 runs: from 10 s (92 atoms, 3 k-points) to 33 s (115 atoms, 2×2×2 k-mesh) on 16 vCPUs, summing to 15 min.", "r²SCAN single point, 10 runs: from 26 s to 29 s (both of those: 69 atoms, 4 k-points) on 4 vCPUs (AMD EPYC), summing to 4.7 min.", "r²SCAN DFPT permittivity and Born charges with their ground state (23 atoms, 36 k-points, further k-points of its own for the field's response): 20 s on 16 vCPUs (AMD EPYC).", "phono3py and FourPhonon, phonon Boltzmann transport with three-phonon scattering and randomly sampled four-phonon processes, after a fit of force constants to given forces (23 atoms, 225 three-phonon q-points): 3.4 min on 16 vCPUs (Intel Xeon).", "Together these used 5.2 vCPU-hours."]}}